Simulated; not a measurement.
{"formula": "Ca3Mn2O7", "space_group": "Cmc2_1", "property": "effective masses", "method": {"name": "r²SCAN+U without spin–orbit coupling or phonons, as the bare bands' conductivity masses, averaged over each edge's carriers at 300 K", "program": "The DFT code and BoltzTraP2 26.3.1"}, "notes": ["A carrier's mass is the harmonic mean over directions.", "The distance to the next band is the least at one k-point, among the states within 0.1 eV of the edge.", "The moments are held in their order, which a real crystal may have lost at 300 K. Another order, even of nearly the same energy, can halve or double a heavy mass.", "Values are capped at 50 mₑ. A heavier mass is only rough, and the interpolation's noise can make it far too light.", "These masses can depend strongly on the U, and with the same U two codes differed by a quarter in one of our tests. Real carriers in such a crystal may hop as small polarons, which are left out.", "Coordinates of k are in the reciprocal axes of the conventional cell.", "The remaining notes are on the crystal's structure and ground state.", "In our tests on oxides, the gap in r²SCAN with a U missed measured ones by 0.5 eV on average, and was about as often too wide as too narrow.", "r²SCAN+U can choose the wrong magnetic order, or give one to a crystal that really has none."], "caution": "Some of these results are doubtful; see the notes after them.", "values": {"electron_mass_mₑ": 0.53, "electron_masses_by_direction_mₑ": {"along b": 0.35, "along c": 0.37, "along a": "over 50"}, "electron_density_of_states_mass_mₑ": 1.5, "effective_density_of_conduction_states_at_300_K_per_cm3": 4.4e+19, "conduction_bottom_at": "zone-boundary point k = (1, 0, 0)", "distance_to_the_next_conduction_band_of_its_spin_eV": 0.01, "hole_mass_mₑ": 7.7, "hole_masses_by_direction_mₑ": {"along b": 7.1, "along c": 7.4, "along a": 8.7}, "hole_density_of_states_mass_mₑ": 11, "effective_density_of_valence_states_at_300_K_per_cm3": 8.7e+20, "valence_top_at": "Γ", "distance_to_the_next_valence_band_of_its_spin_eV": 0.0}, "structure": {"cell": {"a": 19.328, "b": 5.244, "c": 5.243}, "sites": [["Ca", "4a", 0, 0.253, 0], ["Ca", "8b", 0.1866, 0.2562, 0.9436], ["Mn", "8b", 0.098, 0.2492, 0.4688], ["O", "4a", 0, 0.1929, 0.46], ["O", "8b", 0.0866, 0.4618, 0.7574], ["O", "8b", 0.108, 0.0373, 0.1822], ["O", "8b", 0.1955, 0.2913, 0.4743]], "relaxed_in": "r²SCAN+U (U = 1.7 eV on Mn)", "starting_structure": "a measured one from the Crystallography Open Database"}, "ground_state": {"method": "r²SCAN+U", "program": "dft", "energy_above_hull_meV_per_atom": 5, "magnetic_order": "antiferromagnetic"}, "notes_on_the_results": {"notes": ["Electrons, whose edge lies at the zone-boundary point k = (1, 0, 0): 0.35 mₑ along b, 0.37 along c and 90 along a, with a harmonic mean of 0.53. Their density-of-states mass, with all bands and valleys, is 1.45 mₑ. At the edge's own wavevector, the next band of its spin lies 0.04 eV higher. Among the states within 0.1 eV of the edge, that vertical distance falls to about 0.01 eV.", "The gap of these bands, 1.58 eV, is well under HSE06's, 2.67, but HSE06 can overstate the gaps of such compounds, so either may be the nearer."], "on_the_method": {"known_error": "We have no test on magnets or on bands as narrow as its holes', whose masses depend strongly on the functional and the U, and whose real carriers often hop as small polarons."}}, "run_times": {"this_property": ["r²SCAN+U single point with band energies, 5 runs (24 atoms, 160 k-points, spin-polarised): from 71 s (bands at 72 k-points) to 3.0 min (bands at 320 k-points) on 16 vCPUs (AMD EPYC), summing to 12 min.", "BoltzTraP2, band interpolation and Boltzmann transport (24 atoms, 26 bands, 581 irreducible k-points): 16 s on 4 vCPUs (AMD EPYC).", "Together these used 3.2 vCPU-hours."]}}